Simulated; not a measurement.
{"formula": "MgFe2O4", "space_group": "Cmcm", "property": "relaxed structure and formation energy", "method": {"name": "r²SCAN+U (U = 2.5 eV on Fe)", "program": "dft", "known_error": "On oxides and halides with a U in our tests, it missed measured formation enthalpies by 0.03 eV per atom and volumes by 1% on average. Its competing phases and elements may have used one too. Put on one zero, their energies agreed within 0.13 meV per atom in nine of ten, but about one magnetic run in fifty ended in another state."}, "notes": ["A learned potential took the relaxation's first steps, and DFT finished it. No distortion of lower symmetry was looked for, except any that an order of spins or orbitals brings, so the crystal may be unstable against one.", "The hull is built from a list of measured and predicted phases of these elements, in the same method. Most of those were relaxed by a learned potential and then loosely by DFT, which in a few left the potential's cell as it was.", "The energies of the metals with a U, and of O₂, F₂ and Cl₂, each have a shift that is fitted to measured formation enthalpies.", "A label such as O1 counts that element's sites, in the structure's order.", "The formation energy is relative to hcp Mg, Fe's fitted energy and O₂'s fitted energy.", "Its gap is called direct or indirect in the zone of the magnetic cell, which is twice as large as the crystal's primitive cell and folds its bands.", "In our tests on oxides, the gap in r²SCAN with a U missed measured ones by 0.5 eV on average, and was about as often too wide as too narrow.", "r²SCAN+U can choose the wrong magnetic order, or give one to a crystal that really has none."], "values": {"formation_energy_eV_per_atom": -2.011, "energy_above_hull_meV_per_atom": 100, "band_gap_eV": 1.78, "gap_is_direct": true, "least_direct_gap_eV": 1.78, "density_g_per_cm3": 4.86, "volume_Å3_per_atom": 9.76, "magnetic_order": "antiferromagnetic", "kind_of_order_is_decided_in_this_method": true, "net_moment_μB_per_formula_unit": 0.0, "dimensions_of_bonding": 3, "is_polar": false, "nearest_neighbours_Å": {"Fe–O": 1.94, "Mg–O": 2.05}, "neighbours": {"Mg": "8 O (2 at 2.05, 4 at 2.24 and 2 at 2.69 Å)", "Fe": "6 O at 1.94 to 2.09 Å [FeO₆ octahedron, angles 83 to 98°]", "O1": "4 Fe at 2.06 Å and 2 Mg at 2.69 Å", "O2": "2 Fe at 1.94 Å and 2 Mg at 2.05 Å", "O3": "3 Fe (2 at 2.02 and 1 at 2.09 Å) and 2 Mg at 2.24 Å"}, "shortest_distances_of_other_pairs_Å": {"Mg–Mg": 2.89, "Fe–Fe": 2.89, "Mg–Fe": 2.98}, "lowest_mixture_of_other_formulas": [{"formula": "Fe2O3", "space_group": "R-3c", "share_of_atoms": 0.714, "formation_energy_eV_per_atom": -1.703, "structure_is_from": "the Materials Project"}, {"formula": "MgO", "space_group": "Fm-3m", "share_of_atoms": 0.286, "formation_energy_eV_per_atom": -3.047, "structure_is_from": "the Materials Project"}], "energy_above_that_mixture_meV_per_atom": 76}, "measured": ["Measured on MgFe2O4 (spinel, Fd-3m): density 4.52 g/cm³ (given as specific gravity).", "Measured on MgFe2O4 (spinel, Fd-3m): density 4.52 g/cm³ (X-ray density).", "Measured on MgFe2O4 (cubic, Fd-3m): density 4.52 g/cm³.", "Measured on MgFe2O4 (Fd-3m): formation enthalpy -1427.7 kJ/mol (298 K).", "Measured on MgFe2O4 (Fd-3m): formation enthalpy -349.9 kcal/mol (298 K).", "Measured on MgFe2O4 (Fd-3m): formation enthalpy -341.4 kcal/mol (298 K).", "Measured on MgFe2O4 (spinel, Fd-3m): saturation moment per atom 0.157 μB (0 K).", "Measured on MgFe2O4 (alloy, Fd-3m): saturation moment per atom 0.1668 μB (10 K, magnetometry to 90 kOe).", "Measured on MgFe2O4 (spinel, Fd-3m): saturation moment per atom 0.157 μB (extrapolated to 0 K).", "Measured on MgFe2O4 (P4122): volume 9.98 Å³/atom (diffraction)."], "structure": {"cell": {"a": 2.89, "b": 9.626, "c": 9.823}, "sites": [["Mg", "4c", 0, 0.1142, 0.25], ["Fe", "8f", 0, 0.368, 0.0754], ["O", "4a", 0, 0, 0], ["O", "4c", 0, 0.4627, 0.25], ["O", "8f", 0, 0.2735, 0.6158]], "relaxed_in": "r²SCAN+U (U = 2.5 eV on Fe)", "before_relaxation": {"source": "a calculated one from the Open Quantum Materials Database", "space_group": "Cmcm", "cell": {"a": 2.882, "b": 9.602, "c": 9.79}, "sites": [["Mg", "4c", 0, 0.1136, 0.25], ["Fe", "8f", 0, 0.3675, 0.0752], ["O", "4a", 0, 0, 0], ["O", "4c", 0, 0.4645, 0.25], ["O", "8f", 0, 0.273, 0.6165]]}}, "notes_on_the_results": {"notes": ["Through its 8 O, Mg shares faces with 2 Mg, edges with 10 Fe, and corners with 2 Mg and 4 Fe. Through its 6 O, Fe shares edges with 5 Mg and 5 Fe, and corners with 2 Mg and 3 Fe (Fe–O–Fe 124 to 180°).", "The crystal lies 100 meV per atom above another structure of this formula, one from the Materials Project in space group P4_122. That structure has a formation energy of −2.111 eV per atom and 10.5 Å³ per atom, and is listed with 28 atoms in its primitive cell. On its own mesh of k-points, that structure's gap is 2.4 eV in r²SCAN+U (a full calculation may find another magnetic order, and a gap that differs by about 1 eV). The Materials Project or the COD lists a sample in that space group.", "Occupations of the d shells' natural orbitals, out of 1 for each spin, with U = 2.5 eV on Fe: Fe, majority 1.00 × 3, 0.99 × 2 and minority 0.28, 0.27, 0.10 × 2, 0.08."]}, "run_times": {"relaxation_and_ground_state": ["r²SCAN+U single point, 6 runs (14 atoms): from 9 s (180 k-points, light settings) to 22 s (180 k-points, spin-polarised, light settings) on 4 vCPUs (AMD EPYC), summing to 1.7 min.", "r²SCAN+U single point, 15 runs (spin-polarised): from 7 s (14 atoms, 180 k-points, light settings) to 23 s (28 atoms, 160 k-points) on 16 vCPUs (AMD EPYC), summing to 2.8 min.", "r²SCAN+U relaxation, 4 runs (spin-polarised): from 14 s (28 atoms, 32 k-points, 6 steps) to 17 s (28 atoms, 40 k-points, 6 steps) on 16 vCPUs (AMD EPYC), summing to 62 s.", "r²SCAN+U single point with band energies, 2 runs (28 atoms, 160 k-points, spin-polarised): 19 s (bands at 9 k-points) and 28 s (bands at 74 k-points) on 16 vCPUs (AMD EPYC).", "Together these used 81 vCPU-minutes."]}}